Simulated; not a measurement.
{"formula": "LaScNi4", "space_group": "F-43m", "property": "electric field gradients and quadrupole couplings", "method": {"name": "r²SCAN", "program": "our DFT code", "known_error": "In our tests on 74 crystals, 83 quadrupole couplings of various elements lay typically 10% from the measured ones, and within 25% four times in five, though small ones can be far off."}, "notes": ["The gradients are for atoms at rest. Vzz is the tensor's principal value of largest size. A coupling is the size of eQVzz/h, for the isotope's tabulated quadrupole moment Q (Stone, IAEA, INDC(NDS)-0833, 2021).", "The gradient at Ni is less sure than the known error says. In our repeats of gradients over 0.3 × 10²¹ V/m² that passed our other checks, our DFT code's and VASP's sizes differed by over a quarter at 17 of 48 sites of Ni and 12 of 44 of Ir, against 4% of all others."], "values": {"sites": {"La": {"Vzz_1e21_V_per_m2": 0.0}, "Sc": {"Vzz_1e21_V_per_m2": 0.0}, "Ni": {"Vzz_1e21_V_per_m2": -3.58, "asymmetry": 0.0, "Vzz_axis": "along ⟨111⟩", "isotope": "61Ni", "quadrupole_coupling_size_MHz": 14.0, "highest_NQR_line_MHz": 7.01}}}, "structure": {"cell": {"a": 7.092}, "sites": [["La", "4a", 0, 0, 0], ["Sc", "4c", 0.25, 0.25, 0.25], ["Ni", "16e", 0.6235, 0.6235, 0.6235]], "relaxed_in": "r²SCAN", "starting_structure": "a calculated one from the Alexandria database"}, "ground_state": {"method": "r²SCAN", "program": "our DFT code", "energy_above_hull_meV_per_atom": 62, "magnetic_order": "none"}, "notes_on_the_results": {"notes": ["Among the atoms of Ni, Vzz lies along 4 different directions.", "By Löwdin's projections, Ni's d orbitals hold 8.85 electrons, and dxy + dx²−y² − (dxz + dyz)/2 − dz² is +0.07, with z along the axis of Vzz. These counts move charge from anions to cations, so they compare only between sites with like neighbours, and to about 0.03 electron. A positive imbalance makes Vzz more positive, but uneven p orbitals, which aren't counted, often outweigh it."]}, "run_times": {"this_property": ["Our DFT code, r²SCAN single point with electric field gradients, 2 runs (6 atoms): 20 s (13×13×13 k-mesh) and 29 s (16×16×16 k-mesh) on 4 vCPUs (AMD EPYC).", "Our DFT code, r²SCAN single point (6 atoms, 1,024 k-points): 11 s on 4 vCPUs (AMD EPYC).", "Together these used 4.0 vCPU-minutes."]}}